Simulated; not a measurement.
{"formula": "C11H12O4", "space_group": "Cc", "property": "band gap", "method": {"name": "HSE06, without phonons or spin–orbit coupling, but for the values that name the coupling", "program": "dft", "known_error": "In our tests on crystals of molecules or rare-gas atoms, HSE06's gap was 2 to 4.6 eV narrower than our G₀W₀'s and 3.8 narrower than one measured band gap, though 0.3 above one edge of absorption."}, "notes": ["Coordinates of k are in the reciprocal axes of the conventional cell."], "values": {"band_gap_eV": 4.6, "gap_type": "direct", "valence_top_at": "zone-boundary point k = (0, 1, 0)", "conduction_bottom_at": "zone-boundary point k = (0, 1, 0)", "least_direct_gap_eV": 4.6, "band_gap_with_spin_orbit_eV": 4.6}, "structure": {"cell": {"a": 5.337, "b": 18.243, "c": 9.433, "beta": 102.95}, "sites": [["C", "4a", 0, 0.0299, 0], ["C", "4a", 0.0053, 0.1039, 0.5825], ["C", "4a", 0.0212, 0.0491, 0.4602], ["C", "4a", 0.1006, 0.1462, 0.112], ["C", "4a", 0.1711, 0.0738, 0.0956], ["C", "4a", 0.194, 0.3707, 0.4372], ["C", "4a", 0.2186, 0.3814, 0.0576], ["C", "4a", 0.2668, 0.4382, 0.8466], ["C", "4a", 0.2671, 0.4434, 0.4239], ["C", "4a", 0.3652, 0.3259, 0.5339], ["C", "4a", 0.3782, 0.2227, 0.8744], ["H", "4a", 0.001, 0.2373, 0.3372], ["H", "4a", 0.0887, 0.082, 0.6904], ["H", "4a", 0.1078, 0.1543, 0.5688], ["H", "4a", 0.1181, 0.4244, 0.104], ["H", "4a", 0.1892, 0.0588, 0.4147], ["H", "4a", 0.1697, 0.3281, 0.0956], ["H", "4a", 0.1834, 0.2259, 0.808], ["H", "4a", 0.2823, 0.4227, 0.7374], ["H", "4a", 0.3527, 0.0521, 0.1549], ["H", "4a", 0.3189, 0.2691, 0.5491], ["H", "4a", 0.3951, 0.166, 0.2684], ["H", "4a", 0.3744, 0.2324, 0.9881], ["O", "4a", 0.1214, 0.4939, 0.3337], ["O", "4a", 0.1327, 0.3823, 0.9], ["O", "4a", 0.2593, 0.1935, 0.2028], ["O", "4a", 0.4639, 0.1499, 0.8554]], "relaxed_in": "r²SCAN+rVV10", "starting_structure": "a measured one from the Crystallography Open Database"}, "ground_state": {"method": "r²SCAN+rVV10", "program": "dft", "energy_above_hull_meV_per_atom": 227, "band_gap_eV": 3.73, "magnetic_order": "none"}, "notes_on_the_results": {"notes": ["The conduction bands are as low at a point near k = (0.31, 1, −0.16), to within 0.01 eV.", "Spin–orbit coupling doesn't change the gap in r²SCAN on this structure, and so is taken not to change HSE06's.", "The remaining notes are on the crystal's structure and ground state.", "Its volume ends 5% smaller than in the measured structure from which it began. The calculation leaves out thermal and zero-point expansion."]}, "run_times": {"this_property": ["HSE06 single point with band energies (54 atoms, 15 k-points, bands at 6 k-points): 46 s on 16 vCPUs (AMD EPYC).", "r²SCAN single point, 2 runs (54 atoms): 8 s (24 k-points) and 29 s (108 k-points) on 16 vCPUs (AMD EPYC).", "r²SCAN single point with band energies, 2 runs (54 atoms, 24 k-points): 11 s (bands at 15 k-points) and 32 s (bands at 70 k-points) on 16 vCPUs (AMD EPYC).", "r²SCAN+SOC single point with band energies (54 atoms, 24 k-points, with a search for the band edges over many further k-points): 75 s on 16 vCPUs (AMD EPYC).", "Together these used 54 vCPU-minutes.", "Of these, the runs added for a study of the band edges with spin–orbit coupling (methods run: r²SCAN, r²SCAN+SOC) used 41 vCPU-minutes.", "A calculation may also rest on runs that weren't added for it."]}}